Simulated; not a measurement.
{"material": "amorphous As₄₀Se₆₀", "family": "selector and phase-change alloys", "design": {"base": "As", "second": "Se", "second_percent": 60, "third": null, "third_percent": 0, "fourth": null, "fourth_percent": 0}, "nominal_atomic_percent": {"As": 40.0, "Se": 60.0}, "method": "One cell of this glass, which learned potentials quenched from the melt and DFT then relaxed. One cell's values scatter about the glass's. The melts were cooled under a load, which was chosen to bring six trial glasses near their measured densities. So fast a quench leaves more disorder than a real glass has, and the composition may really crystallise or unmix. VASP then calculated the cells in r²SCAN+rVV10 at one k-point, without spin. A cell counts as relaxed if no force is over 0.15 eV/Å. A learned potential proposes how the ions follow a strain or a field, and directions in which it slides are pinned. That can leave one cell's modulus a fifth too high. The moduli are Voigt's averages, an upper bound. Neighbours are counted within 0.4 Å of the sum of their covalent radii but not across four-membered rings, and their means are over the atoms. The mean bond length averages each kind of bond's median. The formation energy is from the elements' crystals and molecules, whose runs had their own cutoff and k-meshes, with no correction. The electrons' responses are plain r²SCAN's. The spectrum is of independent electrons on a finer mesh, with the empty bands raised by HSE06's shift. Tauc's line is fitted where α is 100,000 to 400,000 per cm. The index is at 1550 nm, from that spectrum alone. The index leaves out the defects' absorption, below the Tauc gap or under 0.25 eV in r²SCAN. A nearly gapless cell's index can be a fifth from the others'.", "check_against_measurements": {"summary": "Against measurements on chalcogenide films and glasses, this method's mean error, and its root-mean-square error in a change, were: density 3% low and 4% (32 cases, and 1 with no value); Young's modulus 14% low and 20% (32 cases); index 7% high and 11% (18 cases); dielectric constant κ 4% high and 24% (8 cases, and 2 with no value); Tauc gap 22% low and 29% (27 cases). Over amorphous materials of all sorts, they were 1% high and 2% for 50 bond lengths, and 1% high and 13% for 53 coordination numbers. Between like materials the Tauc gap did no better than predicting no change. There were too few cases to judge dielectric constant κ. No formation energy or thermal conductivity was compared.", "properties": {"density": {"bar": "met", "least_change_taken_as_resolved": "10%"}, "Young's modulus": {"bar": "missed, with an error in a change of 20%, against a bar of 13% and 44% for predicting no change", "least_change_taken_as_resolved": "22%"}, "refractive index": {"bar": "missed, with an error in a change of 11%, against a bar of 3.5% and 22% for predicting no change", "least_change_taken_as_resolved": "13%"}, "mean bond length": {"bar": "missed, with an error in a change of 2.7% among films, against a bar of 2% and 22% for predicting no change", "least_change_taken_as_resolved": "4%"}, "mean coordination number": {"bar": "missed, with an error in a change of 13% (15% among films), against a bar of 10% and 69% for predicting no change", "least_change_taken_as_resolved": "17%"}}, "failed": {"Tauc gap, between like materials": "an error in a change of 29%, against a bar of 9% and 24% for predicting no change"}}, "atoms_in_the_cell": {"As": 40, "Se": 60}, "density_g_per_cm3": 4.353, "youngs_modulus_gpa": 14.25, "mean_coordination": 2.38, "mean_bond_length_angstrom": 2.425, "formation_energy_ev_per_atom": -0.027, "static_dielectric_constant": 10.617, "refractive_index": 2.823, "tauc_gap_ev": 1.521, "bulk_modulus_gpa": 11.896, "shear_modulus_gpa": 5.479, "electronic_dielectric_constant": 7.688, "hse06_gap_between_levels_at_gamma_ev": 1.358, "failures": [], "structure_from_the_learned_potential": {"cubic_cell_side_angstrom": 14.214, "positions_angstrom": {"As": [[10.156, 7.875, 9.265], [7.533, 3.288, 6.769], [12.526, 5.8, 0.124], [5.762, 12.198, 10.527], [9.163, 1.554, 4.033], [4.288, 3.217, 1.49], [12.288, 2.0, 7.549], [1.164, 4.58, 10.716], [1.6, 1.125, 2.109], [0.238, 8.63, 0.047], [12.314, 0.889, 1.408], [12.506, 5.301, 8.692], [5.09, 7.335, 9.662], [7.851, 8.585, 2.819], [8.022, 11.059, 2.842], [3.309, 13.213, 12.903], [5.544, 11.17, 4.797], [10.333, 13.658, 6.929], [12.193, 10.716, 8.135], [1.621, 1.365, 8.509], [13.237, 9.279, 3.222], [8.157, 8.764, 6.451], [4.448, 2.852, 7.937], [6.869, 3.4, 12.543], [13.174, 2.271, 13.751], [3.894, 10.391, 7.635], [6.53, 5.261, 9.509], [1.672, 6.98, 3.718], [0.584, 12.81, 7.091], [9.318, 11.218, 4.974], [9.042, 1.614, 0.406], [13.853, 13.245, 12.673], [0.774, 4.901, 6.711], [2.202, 7.875, 11.214], [3.701, 12.519, 2.429], [11.41, 8.57, 12.426], [10.053, 11.646, 10.819], [2.481, 5.77, 0.214], [10.989, 12.282, 3.473], [5.486, 9.21, 12.325]], "Se": [[6.266, 1.343, 7.485], [7.429, 3.193, 4.366], [4.693, 0.048, 11.252], [3.657, 6.344, 12.374], [12.241, 0.73, 12.135], [6.798, 7.975, 13.931], [6.896, 8.722, 10.432], [7.479, 0.364, 13.256], [0.124, 8.207, 5.079], [10.062, 1.255, 8.46], [5.233, 13.454, 4.003], [4.843, 3.665, 10.179], [8.36, 14.047, 5.515], [3.792, 10.889, 10.158], [12.425, 5.931, 2.537], [13.012, 11.35, 4.416], [4.289, 14.211, 0.698], [9.429, 9.887, 12.46], [6.628, 7.916, 4.767], [3.003, 2.585, 3.428], [4.339, 5.652, 1.742], [4.729, 8.07, 7.431], [2.195, 5.299, 8.633], [1.053, 9.825, 1.948], [8.647, 0.47, 11.23], [12.015, 0.6, 5.596], [1.519, 0.53, 12.386], [5.704, 8.814, 1.634], [7.37, 5.65, 11.774], [12.231, 8.295, 8.092], [5.49, 4.62, 6.653], [13.362, 3.442, 10.029], [0.091, 6.658, 11.361], [13.708, 1.874, 3.089], [8.703, 2.868, 11.1], [5.913, 11.605, 7.164], [8.792, 6.744, 7.584], [2.688, 5.651, 5.442], [0.891, 2.46, 6.419], [10.72, 5.697, 10.232], [1.714, 13.391, 3.49], [12.415, 11.156, 10.477], [10.114, 8.922, 5.04], [6.344, 11.423, 12.763], [11.331, 3.778, 13.768], [8.111, 0.377, 2.216], [0.533, 10.625, 8.058], [9.261, 10.971, 8.729], [10.495, 7.044, 14.1], [1.81, 9.666, 12.776], [12.592, 10.087, 13.888], [13.575, 13.131, 0.866], [2.81, 13.77, 7.451], [11.474, 4.189, 6.805], [13.966, 14.08, 8.99], [10.172, 10.962, 1.654], [2.537, 3.398, 14.012], [3.364, 10.321, 4.807], [7.843, 3.733, 0.536], [0.315, 5.027, 3.048]]}}, "structure_relaxed_by_dft": {"cubic_cell_side_angstrom": 14.343, "positions_angstrom": {"As": [[10.125, 7.93, 9.213], [7.456, 3.129, 6.914], [12.546, 5.763, 0.12], [5.831, 12.903, 10.455], [9.064, 1.462, 4.106], [4.628, 3.304, 1.837], [12.288, 2.136, 7.702], [1.26, 4.736, 10.773], [1.684, 1.197, 1.997], [0.295, 8.559, 0.064], [12.397, 0.802, 1.425], [12.631, 5.465, 8.754], [5.184, 7.335, 9.474], [8.49, 8.751, 2.723], [8.212, 11.208, 2.98], [3.396, 13.426, 13.067], [5.689, 11.292, 4.83], [10.365, 13.842, 7.074], [12.281, 10.886, 8.386], [1.51, 1.432, 8.73], [13.272, 9.369, 3.327], [8.21, 8.677, 6.258], [4.4, 2.714, 8.278], [6.97, 3.435, 12.695], [13.339, 2.241, 13.969], [3.856, 9.878, 7.221], [6.599, 5.238, 9.565], [1.457, 6.918, 3.714], [0.445, 13.005, 7.319], [9.498, 11.297, 5.136], [9.103, 1.598, 0.508], [13.999, 13.357, 12.754], [0.765, 4.926, 6.806], [2.34, 8.088, 11.433], [3.927, 12.666, 2.281], [11.243, 8.456, 12.774], [9.93, 11.871, 11.032], [2.647, 5.561, 0.184], [11.162, 12.535, 3.737], [5.355, 9.801, 11.695]], "Se": [[6.234, 1.213, 7.797], [7.229, 2.973, 4.525], [4.633, 0.396, 11.469], [3.829, 6.656, 12.709], [12.489, 0.804, 12.216], [7.5, 8.313, 13.555], [6.923, 8.859, 10.102], [7.577, 0.396, 13.402], [0.04, 8.219, 5.157], [10.042, 1.327, 8.555], [5.169, 13.55, 4.153], [4.88, 3.775, 10.423], [8.369, 14.055, 5.626], [4.002, 11.278, 10.242], [12.395, 5.905, 2.538], [13.208, 11.495, 4.474], [4.533, 0.046, 0.687], [9.282, 9.944, 12.989], [6.997, 7.763, 4.373], [2.987, 2.554, 3.485], [4.342, 5.764, 1.888], [5.174, 7.808, 7.112], [2.298, 5.327, 8.646], [0.935, 9.852, 1.989], [8.746, 0.486, 11.346], [12.013, 0.729, 5.753], [1.521, 0.571, 12.821], [6.55, 9.091, 1.163], [7.488, 5.683, 11.818], [12.265, 8.472, 8.189], [5.373, 4.409, 6.859], [13.55, 3.658, 10.151], [0.254, 6.856, 11.388], [13.896, 1.59, 3.118], [8.805, 2.917, 11.233], [5.543, 11.607, 7.233], [8.944, 6.709, 7.447], [2.595, 5.691, 5.428], [0.849, 2.462, 6.575], [10.796, 5.843, 10.255], [1.77, 13.365, 3.02], [12.219, 11.167, 10.787], [10.333, 9.006, 5.039], [6.546, 11.75, 12.48], [11.459, 3.709, 13.856], [7.979, 0.385, 2.252], [0.393, 10.817, 8.379], [9.041, 11.468, 9.008], [10.369, 6.772, 14.27], [1.654, 9.855, 12.897], [12.568, 9.778, 14.295], [13.334, 13.043, 0.72], [2.679, 13.885, 7.745], [11.602, 4.311, 6.883], [13.942, 14.309, 9.19], [10.325, 11.499, 1.73], [3.404, 3.294, 14.075], [3.55, 10.111, 4.808], [7.965, 3.762, 0.583], [0.088, 4.943, 3.19]]}}, "run_times": ["melt and quench on a learned NEP in LAMMPS, and an anneal on PET-MAD-S 1.6, 6 runs (100 atoms): 1,158 to 1,281 s each on 4 vCPUs (AMD EPYC).", "r²SCAN+rVV10 relaxation in VASP, 6 runs (100 atoms): 591 to 2,623 s each on 16 vCPUs (AMD EPYC, Intel Xeon).", "r²SCAN response to a field in VASP, 3 runs (100 atoms): 1,380 to 2,401 s each on 16 vCPUs (AMD EPYC, Intel Xeon).", "r²SCAN+rVV10 force constants in VASP, 3 runs (100 atoms): 415 to 450 s each on 16 vCPUs (AMD EPYC, Intel Xeon).", "r²SCAN+rVV10 elastic constants in VASP, 6 runs (100 atoms): 533 to 1,051 s each on 16 vCPUs (AMD EPYC, Intel Xeon).", "HSE06 levels in VASP, 4 runs (100 atoms): 165 to 238 s each on 16 vCPUs (AMD EPYC, Intel Xeon).", "r²SCAN optical spectrum in VASP, 4 runs (100 atoms): 398 to 748 s each on 16 vCPUs (AMD EPYC, Intel Xeon).", "r²SCAN response to a field in VASP, with no result: 75 s on 16 vCPUs (AMD EPYC)."]}